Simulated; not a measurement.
{"material": "Hf0.5Zr0.5O2 with V on 12.5% of the cation sites and compensating vacancies on 3.12% of the cation sites, stress-free", "series": ["Hf0.5Zr0.5O2 with 4 X on cation sites and 1 cation vacancy, in a cell of 32 formula units, stress-free: the element X changes", "Fluorite oxides with 4 V on cation sites and 1 cation vacancy, in a cell of 32 formula units, stress-free: the host changes"], "method": "Plane-wave PAW DFT in our DFT code, with static nuclei, in a neutral periodic cell of 32 formula units, Zr14Hf13V4O64. Structures were searched with the learned potential PET-MAD, which also proposed the steps, and relaxed on r²SCAN+rVV10's forces at the k-point (¼, ¼, ¼). Values in r²SCAN, PBEsol and LDA are each relaxed again in that functional, on its own lattice, and HSE06's are single points on the r²SCAN+rVV10 structures. Energies, gaps and charges are taken on four k-points that include Γ, after a search for lower electronic states, which also tries spin in the main method, and in the others if the gap is narrow. A gap is between the last filled and the first empty level there, a defect's included. The smooth cutoff is centred at 570 eV, or 510 eV in HSE06. The cell's edges are free and its angles held, but for the monoclinic phase's own. The polar phase's long axis is a, its polar and spacer layers alternate along b, and its polar axis is c. Space groups are those of the pure oxides. Each phase was tested for a plateau by relaxing its atoms further, towards 0.001 eV/Å, and then its cell if they moved, and any fall of over 0.5 meV per formula unit was kept. The cations are in one fixed quasi-random arrangement. Coordinations are Hoppe's effective ones, with their weighted bond lengths. PET-MAD tried each compensating vacancy or guest anion on each site in turn, separately in each stress-free phase. The search for the tetragonal phase leans against forms in which Hf and Zr lose their eighth bond, and of two searches for a sevenfold phase, one that keeps it whole is preferred to one that half collapses. Two cells' levels are lined up by the mean electrostatic potential at their O atoms. There is no vibrational, surface or interface energy.", "known_errors": ["The checks against measurements give mean differences, for r²SCAN+rVV10 unless another method is named. Our marks were set beforehand. A value's is in brackets, and changes between compositions or stresses have to be within 50% of their size, with 80% going the right way.", "The polar phase's lattice constants, against measured ones of HfO2 with Ce, Y or Zr and of ZrO2: 0.6% off on 16 values (mark 1%). This met our marks.", "The HSE06 gap, against a film of Hf0.5Zr0.5O2: 6% too high on 1 value (mark 10%). This met our marks.", "The tetragonal phase's energy over the monoclinic's at 0 K, against the heats of that change in hot HfO2 and ZrO2: 28% too high on 2 values (mark 30%); the change is 98% off. This missed our marks.", "Whether the dopants with which one lab found a high remanent polarisation (Y, La, Sr, Ba, Nd, Sm and Er) favour polar over monoclinic HfO2, at 6.25%, more than those with a low one (Al, Ga, In, Mg, Co and Ni): 42 of 42 pairs go the right way. This met our marks. The order within either group wasn't tested.", "Which way HfO2's phases move with more Y, Sr, Ba, Mg or Ce, against experiment: 5 of 6 go the right way. This met our marks. The wrong one is Mg's.", "Other dopants weren't checked, nor the effects of vacancies or strain.", "VASP's r²SCAN+rVV10 differs by 6% on 23 energies (of 36 meV per formula unit on average).", "In undoped crystals, on 33 energies (of 47 meV per formula unit on average), the differences from the RPA are 6% for r²SCAN+rVV10, 33% for r²SCAN, 13% for PBEsol, 35% for LDA and 50% for HSE06.", "A doped cell's stress-free phases are searched twice, the second time harder. So a lower form may remain.", "Another quasi-random arrangement of the dopants changed 84 energies between phases by 24% on average, and 28 meV per formula unit at most."], "doubts": ["Some of these results are doubtful; see the notes after them."], "energy_over_the_polar_phase_meV_per_formula_unit": {"monoclinic (P2₁/c)": {"r²SCAN+rVV10": -49.8, "r²SCAN": -59.8, "PBEsol": -65.2, "LDA": -56.0, "HSE06": -76.0, "methods_agree_on_the_sign": "yes"}, "antipolar orthorhombic (Pbca)": {"r²SCAN+rVV10": 26.2, "r²SCAN": 39.8, "PBEsol": 24.5, "LDA": 12.5, "HSE06": 50.1, "methods_agree_on_the_sign": "yes"}, "tetragonal (P4₂/nmc)": {"r²SCAN+rVV10": -25.9, "r²SCAN": -23.3, "PBEsol": -24.9, "LDA": -27.9, "HSE06": -32.0, "methods_agree_on_the_sign": "yes"}}, "lowest_of_these": {"r²SCAN+rVV10": "monoclinic", "r²SCAN": "monoclinic", "PBEsol": "monoclinic", "LDA": "monoclinic", "HSE06": "monoclinic"}, "r²SCAN+rVV10_over_the_polar_phase_in_two_other_quasi_random_arrangements_searched_once_meV_per_formula_unit": [{"monoclinic": -31.9, "antipolar": 24.3, "tetragonal": -20.8}, {"monoclinic": -22.3, "antipolar": 43.5, "tetragonal": -16.9}], "changes": {"from": "Hf0.5Zr0.5O2, stress-free", "the monoclinic (P2₁/c) phase's energy over the polar phase's, in meV per formula unit": {"r²SCAN+rVV10": -10.9, "r²SCAN": -4.1, "PBEsol": -8.8, "LDA": -11.8, "HSE06": -10.4, "methods_agree_on_the_sign": "yes"}, "the antipolar orthorhombic (Pbca) phase's energy over the polar phase's, in meV per formula unit": {"r²SCAN+rVV10": 43.0, "r²SCAN": 52.8, "PBEsol": 38.5, "LDA": 28.4, "HSE06": 60.6, "methods_agree_on_the_sign": "yes"}, "the tetragonal (P4₂/nmc) phase's energy over the polar phase's, in meV per formula unit": {"r²SCAN+rVV10": -79.8, "r²SCAN": -79.7, "PBEsol": -75.4, "LDA": -67.1, "HSE06": -86.2, "methods_agree_on_the_sign": "yes"}, "the polar phase's gap, in eV": {"r²SCAN+rVV10": -2.49, "r²SCAN": -2.37, "PBEsol": -2.22, "LDA": -2.47, "HSE06": -2.49, "methods_agree_on_the_sign": "yes"}, "the polar phase's last filled and first empty levels, in eV": {"HSE06": [0.29, -2.19]}}, "phases": {"polar orthorhombic (Pca2₁)": {"search": "PET-MAD relaxed 90 starts, of which 72 kept this phase, and r²SCAN+rVV10 refined 4.", "r²SCAN+rVV10": {"a_b_c_A": [5.314, 4.992, 5.055], "volume_per_cation_site_A3": 33.52, "by_element": {"V": {"coordination": 4.2, "bond_A": 1.792, "bader_charge_e": 2.34}, "Hf": {"coordination": 6.3, "bond_A": 2.112, "bader_charge_e": 2.73}, "Zr": {"coordination": 6.2, "bond_A": 2.118, "bader_charge_e": 2.68}, "O": {"coordination": 2.8, "bond_A": 2.047, "bader_charge_e": -1.29}}, "mean_anion_shifts_from_fluorite_A": {"tetragonal_along_a": 0.412, "polar_along_c": 0.196, "antipolar_along_c": 0.279}, "rms_shift_from_the_pure_phase_A": 0.23}, "r²SCAN": {"a_b_c_A": [5.371, 4.999, 5.079]}, "PBEsol": {"a_b_c_A": [5.298, 4.988, 5.05]}, "LDA": {"a_b_c_A": [5.221, 4.941, 5.005]}, "gap_eV": {"r²SCAN+rVV10": 2.09, "r²SCAN": 2.21, "PBEsol": 1.81, "LDA": 1.58, "HSE06": 3.23}, "lowest_sites_found": [{"what": "cation vacancy", "bonded_sites": ["O", "O", "O", "O", "O", "O", "O"], "nearest_dopant_A": 3.7}]}, "monoclinic (P2₁/c)": {"search": "PET-MAD relaxed 85 starts, of which 80 kept this phase, and r²SCAN+rVV10 refined 4.", "r²SCAN+rVV10": {"a_b_c_A": [5.332, 5.077, 5.133], "angles_deg": [90.0, 90.0, 98.0], "volume_per_cation_site_A3": 34.4, "by_element": {"V": {"coordination": 4.1, "bond_A": 1.774, "bader_charge_e": 2.33}, "Hf": {"coordination": 6.6, "bond_A": 2.119, "bader_charge_e": 2.72}, "Zr": {"coordination": 6.5, "bond_A": 2.127, "bader_charge_e": 2.68}, "O": {"coordination": 2.9, "bond_A": 2.051, "bader_charge_e": -1.28}}}, "r²SCAN": {"a_b_c_A": [5.354, 5.095, 5.139], "angles_deg": [90.0, 90.0, 98.0]}, "PBEsol": {"a_b_c_A": [5.32, 5.074, 5.134], "angles_deg": [90.0, 90.0, 98.3]}, "LDA": {"a_b_c_A": [5.263, 5.029, 5.1], "angles_deg": [90.0, 90.0, 98.5]}, "gap_eV": {"r²SCAN+rVV10": 2.4, "r²SCAN": 2.42, "PBEsol": 2.12, "LDA": 2.09, "HSE06": 3.55}, "last_filled_and_first_empty_levels'_shifts_from_the_polar_phase_eV": {"HSE06": [-0.12, 0.19]}, "lowest_sites_found": [{"what": "cation vacancy", "bonded_sites": ["O", "O", "O", "O", "O", "O", "O"], "nearest_dopant_A": 3.3}]}, "antipolar orthorhombic (Pbca)": {"search": "PET-MAD relaxed 85 starts, of which 85 kept this phase, and r²SCAN+rVV10 refined 4.", "r²SCAN+rVV10": {"a_b_c_A": [5.214, 4.958, 5.057], "volume_per_cation_site_A3": 32.68, "by_element": {"V": {"coordination": 4.0, "bond_A": 1.808, "bader_charge_e": 2.32}, "Hf": {"coordination": 6.7, "bond_A": 2.124, "bader_charge_e": 2.73}, "Zr": {"coordination": 6.7, "bond_A": 2.141, "bader_charge_e": 2.68}, "O": {"coordination": 3.0, "bond_A": 2.069, "bader_charge_e": -1.29}}}, "r²SCAN": {"a_b_c_A": [5.229, 4.977, 5.075]}, "PBEsol": {"a_b_c_A": [5.208, 4.954, 5.051]}, "LDA": {"a_b_c_A": [5.156, 4.909, 4.998]}, "gap_eV": {"r²SCAN+rVV10": 1.98, "r²SCAN": 1.99, "PBEsol": 1.76, "LDA": 1.72, "HSE06": 3.09}, "last_filled_and_first_empty_levels'_shifts_from_the_polar_phase_eV": {"HSE06": [-0.08, -0.22]}, "lowest_sites_found": [{"what": "cation vacancy", "bonded_sites": ["O", "O", "O", "O", "O", "O", "O"], "nearest_dopant_A": 3.7}]}, "tetragonal (P4₂/nmc)": {"search": "PET-MAD relaxed 93 starts, of which 89 kept this phase, and r²SCAN+rVV10 refined 6.", "r²SCAN+rVV10": {"a_b_c_A": [5.248, 5.052, 5.046], "volume_per_cation_site_A3": 33.45, "by_element": {"V": {"coordination": 4.2, "bond_A": 1.76, "bader_charge_e": 2.32}, "Hf": {"coordination": 6.3, "bond_A": 2.116, "bader_charge_e": 2.73}, "Zr": {"coordination": 6.5, "bond_A": 2.137, "bader_charge_e": 2.69}, "O": {"coordination": 2.8, "bond_A": 2.04, "bader_charge_e": -1.29}}, "rms_shift_from_the_pure_phase_A": 0.38, "share_of_Hf_and_Zr_with_eight_bonds_of_those_that_vacancies_allow": 0.44}, "r²SCAN": {"a_b_c_A": [5.273, 5.065, 5.057]}, "PBEsol": {"a_b_c_A": [5.238, 5.048, 5.042]}, "LDA": {"a_b_c_A": [5.175, 5.006, 5.004]}, "gap_eV": {"r²SCAN+rVV10": 2.38, "r²SCAN": 2.44, "PBEsol": 2.12, "LDA": 2.03, "HSE06": 3.53}, "last_filled_and_first_empty_levels'_shifts_from_the_polar_phase_eV": {"HSE06": [-0.03, 0.28]}, "lowest_sites_found": [{"what": "cation vacancy", "bonded_sites": ["O", "O", "O", "O", "O", "O", "O", "O"], "nearest_dopant_A": 3.6}]}, "non-polar orthorhombic (Pbcn)": {"search": "PET-MAD relaxed 122 starts, of which 73 kept this phase, and r²SCAN+rVV10 refined 7.", "not_found": "In r²SCAN+rVV10 it relaxed to a structure nearer to the tetragonal phase. It ended 0.37 Å rms from the pure tetragonal phase, with 4 atoms over 0.7 Å from its sites, and 28% of the way to the monoclinic phase. That end lies at -9.9 meV per formula unit from the polar phase."}}, "r²SCAN+rVV10_structure_of_the_polar_phase": {"cell_A": [[10.627, 0.0, 0.0], [0.0, 9.983, 0.0], [0.0, 0.0, 10.111]], "fractional_positions": {"V": "0.0369 0.9925 0.0098; 0.2157 0.4881 0.2694; 0.5277 0.5043 0.5138; 0.4637 0.7698 0.7687", "Hf": "0.0206 0.0113 0.4975; 0.9814 0.2330 0.7440; 0.0137 0.4962 0.5053; 0.9826 0.7363 0.2526; 0.2608 0.7310 0.4873; 0.4912 0.2620 0.2673; 0.4754 0.2370 0.7417; 0.5183 0.5165 0.9806; 0.4776 0.7390 0.2440; 0.7315 0.0095 0.7481; 0.7675 0.2479 0.9905; 0.7666 0.2364 0.4914; 0.7627 0.7488 0.9993", "Zr": "0.9906 0.2341 0.2399; 0.0145 0.5102 0.0012; 0.9943 0.7406 0.7439; 0.2485 0.0224 0.2646; 0.2290 0.0186 0.7455; 0.2691 0.2481 0.9998; 0.2370 0.4927 0.7492; 0.2593 0.7368 0.0068; 0.5177 0.0254 0.0083; 0.5047 0.0089 0.4922; 0.7325 0.0009 0.2492; 0.7302 0.5035 0.2445; 0.7433 0.5101 0.7428; 0.7689 0.7468 0.5007", "O": "0.1542 0.1461 0.1283; 0.1030 0.1276 0.3632; 0.1209 0.1385 0.6324; 0.1035 0.1351 0.8846; 0.0704 0.4129 0.1816; 0.1843 0.4126 0.4121; 0.0653 0.4061 0.6800; 0.1821 0.4137 0.9317; 0.1405 0.6405 0.1369; 0.0955 0.6405 0.3853; 0.1479 0.6342 0.6256; 0.1094 0.6505 0.8821; 0.0703 0.9057 0.1568; 0.1813 0.9003 0.4200; 0.0809 0.8964 0.6649; 0.1844 0.9125 0.9275; 0.4019 0.1416 0.1287; 0.3796 0.1134 0.3752; 0.3921 0.0776 0.6412; 0.3599 0.1094 0.8824; 0.3136 0.3756 0.1889; 0.4490 0.3873 0.4253; 0.3181 0.3321 0.6919; 0.4321 0.3500 0.9219; 0.4029 0.6296 0.0945; 0.3225 0.6201 0.3280; 0.4065 0.5973 0.5834; 0.3644 0.6177 0.8519; 0.3216 0.8613 0.1621; 0.4228 0.8378 0.4202; 0.3256 0.8219 0.6829; 0.4364 0.8529 0.9123; 0.6536 0.1390 0.1202; 0.6151 0.1453 0.3723; 0.6312 0.1329 0.6201; 0.6065 0.1486 0.8728; 0.5687 0.4074 0.1578; 0.6853 0.3976 0.4116; 0.5695 0.4027 0.6611; 0.6848 0.4158 0.9169; 0.6410 0.6474 0.1149; 0.5857 0.6209 0.3681; 0.6592 0.6148 0.5978; 0.6033 0.6545 0.8493; 0.5659 0.9073 0.1745; 0.6729 0.9034 0.4242; 0.5654 0.8735 0.6825; 0.6845 0.9154 0.9282; 0.9161 0.1039 0.0908; 0.8606 0.1088 0.3574; 0.8796 0.0992 0.6121; 0.8453 0.1267 0.8520; 0.8240 0.3408 0.1665; 0.9352 0.3369 0.4206; 0.8211 0.3443 0.6618; 0.9316 0.3511 0.9174; 0.8880 0.6105 0.1219; 0.8529 0.6118 0.3696; 0.8987 0.6111 0.6215; 0.8623 0.6258 0.8723; 0.8216 0.8429 0.1720; 0.9290 0.8495 0.4184; 0.8213 0.8423 0.6803; 0.9435 0.8780 0.9304"}}, "notes_on_the_results": {"doubts": ["The cell that is listed as tetragonal is so only on average. It has distorted with the cell's own period, and only 44% of the Hf and Zr that could have eight bonds keep them. An undistorted tetragonal phase would lie higher."]}, "run_times": ["one phase's search with PET-MAD, and its r²SCAN+rVV10 relaxations in our DFT code, 20 runs (95 atoms): 311 to 1,735 s each on 8 vCPUs (AMD EPYC).", "tighter r²SCAN+rVV10 relaxations of the phases in our DFT code, 12 runs (95 atoms): 55 to 202 s each on 8 vCPUs (AMD EPYC, Intel Xeon).", "r²SCAN+rVV10 single points in our DFT code, with a search for lower electronic states and Bader charges (95 atoms): 1,330 s on 16 vCPUs (AMD EPYC).", "the phases, bands and saddle relaxed again in r²SCAN, in our DFT code, with steps from PET-MAD (95 atoms): 1,529 s on 8 vCPUs (AMD EPYC).", "tighter r²SCAN relaxations of the phases in our DFT code (95 atoms): 715 s on 8 vCPUs (Intel Xeon).", "r²SCAN single points in our DFT code, with a search for lower electronic states (95 atoms): 1,091 s on 16 vCPUs (Intel Xeon).", "the phases, bands and saddle relaxed again in PBEsol, in our DFT code, with steps from PET-MAD (95 atoms): 1,422 s on 8 vCPUs (AMD EPYC).", "tighter PBEsol relaxations of the phases in our DFT code (95 atoms): 177 s on 8 vCPUs (AMD EPYC).", "PBEsol single points in our DFT code, with a search for lower electronic states (95 atoms): 107 s on 16 vCPUs (AMD EPYC).", "the phases, bands and saddle relaxed again in LDA, in our DFT code, with steps from PET-MAD (95 atoms): 4,350 s on 8 vCPUs (AMD EPYC).", "tighter LDA relaxations of the phases in our DFT code (95 atoms): 252 s on 8 vCPUs (Intel Xeon).", "LDA single points in our DFT code, with a search for lower electronic states (95 atoms): 90 s on 16 vCPUs (AMD EPYC).", "HSE06 single points in our DFT code, with a search for lower electronic states (95 atoms): 81 s on one H200.", "r²SCAN+rVV10 single points in our DFT code, with a search for lower electronic states, 3 runs (95 atoms): 132 to 155 s each on 16 vCPUs (AMD EPYC).", "HSE06 single points in our DFT code, with a search for lower electronic states (95 atoms): 31 s on one H100."]}